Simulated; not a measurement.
{"formula": "La2Ni4Ga3", "space_group": "Cmce", "property": "Bader charges", "method": {"name": "r²SCAN, with Bader's analysis of the density", "program": "our DFT code", "known_error": "In our tests on over 100 crystals, our DFT code's and VASP's mean charges of an element differed by 0.01 e in the median, and by about 0.3 e at most, in perchlorates, where our DFT code's match a calculation with all the electrons."}, "notes": ["Sites are numbered by element in the order of the structure's list, and are given only where an element's atoms differ by 0.05 e or more.", "A Bader charge is not an oxidation state: in a salt it's usually smaller, and in an alloy it also counts how the atoms share the space.", "Our own script averages the atoms' charges, and gives any maximum of the density on a bond between two like atoms of a non-metal or metalloid to those atoms.", "Electrons between the atoms, as in an electride, count as an atom's unless the density has a maximum there."], "values": {"mean_charges_e": {"La": 1.3, "Ni": -0.55, "Ga": -0.13}, "charges_of_unlike_sites_e": {"Ni1": -0.52, "Ni2": -0.58, "Ga1": -0.27, "Ga2": -0.07}, "mean_basin_volumes_Å3": {"La": 20.5, "Ni": 15.2, "Ga": 16.3}}, "structure": {"cell": {"a": 5.624, "b": 15.547, "c": 6.882}, "sites": [["La", "8f", 0, 0.1064, 0.4228], ["Ni", "8e", 0.25, 0.4249, 0.25], ["Ni", "8f", 0, 0.1716, 0.0052], ["Ga", "4a", 0, 0, 0], ["Ga", "8e", 0.25, 0.2654, 0.25]], "relaxed_in": "r²SCAN", "starting_structure": "a calculated one from the Alexandria database"}, "ground_state": {"method": "r²SCAN", "program": "our DFT code", "energy_above_hull_meV_per_atom": 78, "magnetic_order": "none"}, "run_times": {"this_property": ["Our DFT code, r²SCAN single point with Bader charges (18 atoms, 320 k-points): 42 s on 16 vCPUs (Intel Xeon)."]}}